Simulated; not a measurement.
{"formula": "Rb2USi4O12", "space_group": "P-1", "property": "effective masses", "method": {"name": "r²SCAN without spin–orbit coupling or phonons, as the bare bands' conductivity masses, averaged over each edge's carriers at 300 K", "program": "The DFT code and BoltzTraP2 26.3.1"}, "notes": ["A carrier's mass is the harmonic mean over directions.", "The distance to the next band is the least at one k-point, among the states within 0.1 eV of the edge.", "A density-of-states mass gives the effective density of states at 300 K, and can lie under the conductivity mass where a band isn't parabolic.", "Values are capped at 50 mₑ. A heavier mass is only rough, and the interpolation's noise can make it far too light.", "In reality an actinide's 5f bands are much changed by spin–orbit coupling and by correlation, which are left out, so the figures for any edge that is made of them are only a rough guide.", "Coordinates of k are in the reciprocal axes of the conventional cell.", "The remaining notes are on the crystal's structure and ground state.", "Where empty 5f levels set the gap, that in r²SCAN can be far narrower than a hybrid functional's, and we haven't tested it against measurement.", "With spin–orbit coupling a gap in r²SCAN is usually too narrow, so it needn't be nearer the real one than the gap without."], "caution": "Some of these results are doubtful; see the notes after them.", "structure": {"cell": {"a": 6.826, "b": 8.348, "c": 11.243, "alpha": 72.92, "beta": 88.63, "gamma": 77.51}, "sites": [["Rb", "2i", 0.1788, 0.2302, 0.3538], ["Rb", "2i", 0.199, 0.1859, 0.993], ["U", "2i", 0.3214, 0.7853, 0.8278], ["Si", "2i", 0.0327, 0.8211, 0.289], ["Si", "2i", 0.2995, 0.7442, 0.5174], ["Si", "2i", 0.3233, 0.3636, 0.6232], ["Si", "2i", 0.3819, 0.6313, 0.1689], ["O", "2i", 0.0536, 0.0083, 0.8208], ["O", "2i", 0.148, 0.2597, 0.6377], ["O", "2i", 0.1408, 0.6462, 0.8598], ["O", "2i", 0.1639, 0.8611, 0.3922], ["O", "2i", 0.1693, 0.6723, 0.2373], ["O", "2i", 0.2189, 0.5661, 0.5674], ["O", "2i", 0.2764, 0.8441, 0.6187], ["O", "2i", 0.3718, 0.758, 0.0299], ["O", "2i", 0.4266, 0.4309, 0.1788], ["O", "2i", 0.4423, 0.3277, 0.7532], ["O", "2i", 0.4675, 0.3058, 0.5193], ["O", "2i", 0.496, 0.0783, 0.2023]], "relaxed_in": "r²SCAN", "starting_structure": "a measured one from the Crystallography Open Database"}, "values": {"electron_mass_mₑ": "over 50", "electron_masses_by_direction_mₑ": {"at 2° from a": "over 50", "at 10° from b": "over 50", "normal to the ab plane": "over 50"}, "electron_density_of_states_mass_mₑ": 36, "effective_density_of_conduction_states_at_300_K_per_cm3": 5.4e+21, "conduction_bottom_at": "zone-boundary point k = (0, 0.5, 0.5)", "distance_to_the_next_conduction_band_eV": 0.0, "hole_mass_mₑ": "over 50", "hole_masses_by_direction_mₑ": {"at 28° from a": 38, "at 5° from [1−11]": "over 50", "at 19° from [1−1−1]": "over 50"}, "hole_density_of_states_mass_mₑ": 21, "effective_density_of_valence_states_at_300_K_per_cm3": 2.4e+21, "valence_top_at": "near k = (0.3, 0.5, 0.5)", "distance_to_the_next_valence_band_eV": 0.0}, "ground_state": {"method": "r²SCAN", "program": "dft", "energy_above_hull_meV_per_atom": 0, "magnetic_order": "none"}, "notes_on_the_results": {"notes": ["The conduction band comes within 0.02 eV of its bottom at a point near k = (0.3, 0.5, 0.5) too.", "Electrons, whose edge lies at the zone-boundary point k = (0, 0.5, 0.5): 3400 mₑ at 2° from a, 5000 at 10° from b and over 100000 normal to the ab plane, with a harmonic mean of 6000. Their band comes within 0.02 eV of that edge at a point near k = (0.3, 0.5, 0.5), where the gap counts as direct. Their density-of-states mass, with all bands and valleys, is 36.1 mₑ. At the edge's own wavevector, the next band lies 0.01 eV higher. Among the states within 0.1 eV of the edge, that vertical distance falls to zero.", "Holes, whose edge lies at a point near k = (0.3, 0.5, 0.5): 38.4 mₑ at 28° from a, 58 at 5° from [1−11] and 100 at 19° from [1−1−1], with a harmonic mean of 57. Their density-of-states mass, with all bands and valleys, is 20.9 mₑ. At the edge's own wavevector, the next band lies 0.03 eV lower. Among the states within 0.1 eV of the edge, that vertical distance falls to zero.", "A check of the slopes at some points suggests that the interpolation makes the holes about 10% too heavy."], "on_the_method": {"known_error": "We have no test on bands as narrow as its electrons' and holes', whose masses depend strongly on the functional, and whose real carriers often hop as small polarons."}}, "run_times": {"this_property": ["r²SCAN single point with band energies, 5 runs (38 atoms, 18 k-points): from 16 s (bands at 1 k-point) to 1.8 min (bands at 320 k-points) on 16 vCPUs (AMD EPYC), summing to 4.7 min.", "BoltzTraP2, band interpolation and Boltzmann transport (38 atoms, 9 bands, 51 irreducible k-points): 3 s on 4 vCPUs (AMD EPYC).", "Together these used 75 vCPU-minutes."]}}